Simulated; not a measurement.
{"formula": "Y2GeTaN5", "space_group": "Cmc2_1", "property": "band gap", "method": {"name": "HSE06, without phonons or spin–orbit coupling, but for the values that name the coupling", "program": "dft", "known_error": "In our tests on 150 semiconductors to which it gave 1 to 4 eV, HSE06 missed the measured gap by 0.3 eV on average, and was up to about 1 eV too narrow in ionic ones."}, "notes": ["HSE06's band edges were sought on its k-mesh, at points where the ground state's bands lie at or near their edges, and where its own levels pointed to a narrower gap. So a place that symmetry doesn't fix is usually taken from those bands, and is only rough.", "The change that spin–orbit coupling makes to the gap is from HSE06 made self-consistent with it.", "Coordinates of k are in the reciprocal axes of the conventional cell."], "values": {"band_gap_eV": 1.14, "gap_type": "indirect", "valence_top_at": "Γ", "conduction_bottom_at": "zone-boundary point k = (0, 1, 0)", "least_direct_gap_eV": 1.44, "least_direct_gap_at": "near k = (0, 0.53, 0)", "band_gap_with_spin_orbit_eV": 1.14, "least_direct_gap_with_spin_orbit_eV": 1.43}, "structure": {"cell": {"a": 3.16, "b": 13.604, "c": 10.119}, "sites": [["Y", "4a", 0, 0.1177, 0], ["Y", "4a", 0, 0.1297, 0.4322], ["Ge", "4a", 0, 0.4918, 0.2387], ["Ta", "4a", 0, 0.2249, 0.7072], ["N", "4a", 0, 0.0587, 0.6672], ["N", "4a", 0, 0.2854, 0.0694], ["N", "4a", 0, 0.2959, 0.342], ["N", "4a", 0, 0.3705, 0.7017], ["N", "4a", 0, 0.4998, 0.4209]], "relaxed_in": "r²SCAN", "starting_structure": "a calculated one from the Alexandria database"}, "ground_state": {"method": "r²SCAN", "program": "dft", "energy_above_hull_meV_per_atom": 0, "band_gap_eV": 0.62, "band_gap_with_spin_orbit_eV": 0.62, "magnetic_order": "none"}, "run_times": {"this_property": ["HSE06 single point with band energies, 2 runs (18 atoms, bands at 1 k-point): 29 s (20 k-points) and 49 s (80 k-points) on 16 vCPUs (AMD EPYC).", "HSE06+SOC single point with band energies (18 atoms, 20 k-points, bands at 1 k-point): 3.0 min on 16 vCPUs (AMD EPYC).", "Together these used 68 vCPU-minutes."]}}